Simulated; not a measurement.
{"step": "AlH2F* → AlH2* + F*", "face": "RuAl(100)", "about": "Part of a network of reactions for the thermal atomic layer deposition of RuAl on itself. The slab was cut from the crystal at rev-vdW-DF2's lattice (a = 2.993 Å), and is 8.8 Å thick, with its lowest 57% of atoms held and Al outermost. In rev-vdW-DF2 it had the lowest surface energy of 8 endings of 5 low-index faces that aren't polar, each in its smallest cell, at chemical potentials midway between those of the film's equilibria with its two neighbouring solids. In rev-vdW-DF2's tests of this slab with Cl, CO and an adatom, a finer k-mesh than the energies' moved an energy of adsorption by up to 0.02 eV (0.9%), a wider cell (where the site was the same) by 0.02 eV (0.9%), and more held layers by 0.02 eV (1.2%), where the percentages are of those energies' mean size.", "method": "Plane-wave PAW DFT in our DFT code. rev-vdW-DF2 made the structures and vibrations, from starts that learned potentials proposed, and r²SCAN+rVV10, optB88-vdW and RPBE are single points on those structures. optB88-vdW is close kin to rev-vdW-DF2, so their agreement shows little, and RPBE has no dispersion, so it binds large fragments too weakly. A star marks what is adsorbed. Each fragment is alone in its cell on a clean face, where a film that grows is crowded and rough. Energies are electronic, with no zero-point energy unless they say so. The slab is Al48Ru36, with its lowest 48 atoms held, in a cell of 1.07 nm² by 25 Å, with a dipole correction. Its k-mesh is 2×2 shifted for structures and 3×3 for energies, which are extrapolated from a Gaussian smearing of 0.2 eV. Each energy had a search for lower electronic states. rev-vdW-DF2's also tested for a magnet, and the other methods have spin only where it found one. Wavenumbers are with the slab held still, so by the reduced mass the stretch of a bond to one of its atoms is too low, by up to about half where that atom is much the lighter. Reactants and products are each at their lowest found, and apart, from runs that aren't among those timed here. Free molecules and solids were relaxed in rev-vdW-DF2 too, in cells and meshes of their own, and each method has one cutoff for them and the slab. Atoms count as bonded within 1.22 times the sum of their covalent radii plus 0.1 Å, and hollows of different stacking aren't told apart.", "search": "The learned potential PET-MAD began 18 scans and 40 guesses with the bonds half made, and refined the lowest, which it also tried at 24 other places. Another learned potential climbed from 32 copies of the lowest tops. DFT tried 3 of the lowest paths, and a lower one may exist. Moves between sites and conformers are taken to be faster than the step. One calculator jumped between all these structures, which is the likely cause of any warning on its trajectory's energy.", "known_errors": ["Against 15 barriers of small molecules on Ru, Rh, Ir and NiAl, derived from measurements (three are those of functionals that match molecular beams, one of them RPBE), the mean absolute error was 0.41 eV (46% of the mean size) in rev-vdW-DF2, 0.50 (55%) in r²SCAN+rVV10, 0.35 (39%) in optB88-vdW and 0.16 (18%) in RPBE. On average rev-vdW-DF2 put the 7 from the gas 0.56 eV (77%) too low, the 5 splittings on the surface 0.29 eV (31%) too low and the 3 recombinations 0.28 eV (22%) too high. In rev-vdW-DF2, 29 differences between them of over 0.2 eV (0.87 on average) were 58% off, and 86% had the right sign. So rev-vdW-DF2 missed our pass mark (0.2 eV and 25%, with differences under 50% off and 85% right in sign). RPBE met it. Trends between faces are barely tested. No measured case had a halogen, a precursor or a large ligand, or was on Mo or a silicide.", "In all 26 whole reactions that were checked against tabulated enthalpies (of metal halides, carbonyls and RuO₄), all four methods put the way from the gaseous precursor to the film too far uphill, by a mean 1.6 to 1.9 eV a molecule (47% to 57% of the mean size). Their spread doesn't show this error, and how it's shared among the steps is unknown.", "A random 162 steps were searched again on PET-MAD alone, about three times as hard and from another seed. In rev-vdW-DF2 its top was over 0.1 eV lower (about 14% of a typical barrier) in 24, and that much higher in 11. Only 10 of the lower ones were converged saddles that lead to the products, and those were at most 0.5 eV lower.", "As a test of the program alone, VASP made r²SCAN+rVV10 single points on the same structures for 1099 steps of smaller fragments without spin. Its barriers differed from our DFT code's by a mean 0.004 eV (0.6% of their mean size), and by at most 0.03."], "outcome": "The top is a saddle that was converged on DFT's forces, with a negative curvature along its mode. DFT relaxations from its two sides gave the structures before and after it. Those could stop at 0.05 eV/Å, so either may be a shelf and no true minimum.", "top_above_the_reactants_eV": {"rev-vdW-DF2": 0.77, "r²SCAN+rVV10": 1.05, "optB88-vdW": 0.77, "RPBE": 0.72, "range": "0.33 eV, 40% of their mean size (0.28 eV without RPBE)"}, "top_above_the_free_molecule_eV": {"rev-vdW-DF2": -1.6, "r²SCAN+rVV10": -1.61, "optB88-vdW": -1.61, "RPBE": -1.18, "range": "0.43 eV, 29% of their mean size (0.01 eV without RPBE)", "signs": "agree"}, "reaction_energy_eV": {"rev-vdW-DF2": 0.3, "r²SCAN+rVV10": 0.58, "optB88-vdW": 0.29, "RPBE": 0.16, "range": "0.42 eV, 126% of their mean size (0.29 eV without RPBE)", "signs": "agree"}, "rates": {"about": "By transition-state theory, at kT/h over the highest in free energy of the top and the two sides, with no tunnelling, diffusion or count of equivalent paths. Where two fragments meet, a constant is per site, and is to be multiplied by both coverages. The adsorbate's atoms vibrate harmonically on a rigid slab, with imaginary modes and those under 50 cm⁻¹ raised to that, which understates the entropy of what is loosely bound.", "°C": [200, 300, 400], "forward": {"rev-vdW-DF2_zero_point_change_to_the_top_eV": -0.03, "rev-vdW-DF2_prefactor_over_the_top_at_300_°C_per_s": "6.8e+12", "log10_rate_constant_per_s": {"rev-vdW-DF2": [5.0, 6.4, 7.3], "r²SCAN+rVV10": [1.9, 3.8, 5.2], "optB88-vdW": [5.0, 6.4, 7.4], "RPBE": [5.5, 6.8, 7.7], "range": [3.6, 3.0, 2.5], "range_without_RPBE": [3.1, 2.6, 2.2]}}, "backward": {"rev-vdW-DF2_zero_point_change_to_the_top_eV": -0.01, "rev-vdW-DF2_prefactor_over_the_top_at_300_°C_per_s": "2.1e+12", "log10_rate_constant_per_s": {"rev-vdW-DF2": [7.4, 8.3, 8.9], "r²SCAN+rVV10": [7.3, 8.2, 8.9], "optB88-vdW": [7.4, 8.3, 8.9], "RPBE": [6.4, 7.5, 8.2], "range": [1.0, 0.8, 0.7], "range_without_RPBE": [0.1, 0.1, 0.0]}}, "from_the_gas": {"about": "Of an ideal gas that is trapped at every collision, and then either leaves or takes this step, on 15 sites a nm².", "collisions_per_site_and_s_at_10_Pa": [12000.0, 11000.0, 9800.0], "log10_chance_per_collision": {"rev-vdW-DF2": [0.0, 0.0, 0.0], "r²SCAN+rVV10": [0.0, 0.0, 0.0], "optB88-vdW": [0.0, 0.0, 0.0], "RPBE": [0.0, 0.0, 0.0], "range": [0.0, 0.0, 0.0], "range_without_RPBE": [0.0, 0.0, 0.0]}}}, "in_rev-vdW-DF2": {"apart": {"AlH2F*": "Al to 4 Al and 1 Ru; F to 1 Al; H to 1 Al", "AlH2*": "Al to 4 Al and 1 Ru; H to 1 Al (×2)", "F*": "F to 1 Al"}, "along_the_path": {"before": {"eV_against_the_top_on_the_structures_mesh": -0.67, "parting_Al1–F2_Å": 1.8, "bonded": "Al to 4 Al and 1 Ru; F to 1 Al; H to 1 Al"}, "top": {"eV_against_the_top_on_the_structures_mesh": 0.0, "parting_Al1–F2_Å": 3.31, "bonded": "Al to 4 Al and 1 Ru; F to 2 Al; H to 1 Al (×2)"}, "after": {"eV_against_the_top_on_the_structures_mesh": -0.03, "parting_Al1–F2_Å": 3.58, "bonded": "Al to 4 Al and 1 Ru; F to 2 Al; H to 1 Al (×2)"}}, "at_the_top": {"bonds_to_the_slab_Å": {"Al1–Al(s)": [2.66, 2.66, 2.79, 2.97], "Al1–Ru(s)": [2.95], "F2–Al(s)": [1.82, 2.27], "H3–Al(s)": [1.76], "H4–Al(s)": [1.81]}, "own_bonds_Å": {"Al1–H3": 1.74, "Al1–H4": 1.76}, "bader_charge_e": -1.81, "bader_charges_e": {"Al1": 0.82, "F2": -0.95, "H3": -0.86, "H4": -0.83}, "work_function_eV": {"clean": 3.36, "with_it": 4.09}, "d_band_centre_of_the_bonded_atoms_when_clean_eV": -1.24, "largest_move_of_a_slab_atom_Å": 0.16, "wavenumbers_cm-1": "97i 150 152 198 223 408 555 679 1033 1205 1230 1297", "structure_Å": "Al1 0.00 0.00 1.82; F2 -1.50 2.94 1.56; H3 0.18 -1.73 1.82; H4 -1.75 -0.15 1.90; Ru(s) -0.14 0.18 -1.12; Al(s) -0.60 2.35 0.10; Al(s) 1.97 0.64 0.14; Al(s) -2.22 -0.24 0.15; Al(s) 0.30 -2.00 0.09; Al(s) -2.93 3.84 0.05"}}, "notes": ["No barrier was sought between the gas and its adsorbed state."], "run_times": ["a search for a fragment's poses with the learned potential PET-MAD (88 atoms): 118 s on 16 vCPUs (AMD EPYC).", "a search for a step's saddles with the learned potential PET-MAD (88 atoms): 745 s on 16 vCPUs (Intel Xeon).", "rev-vdW-DF2 search for a saddle and its ends in our DFT code, with the learned potential PET-MAD choosing the steps, 2 runs (88 atoms): 372 to 376 s each on 16 vCPUs (AMD EPYC).", "rev-vdW-DF2 relaxation of a slab in our DFT code (84 atoms): 28 s on 16 vCPUs (AMD EPYC).", "rev-vdW-DF2 single point on a slab in our DFT code, with a search for lower electronic states, 3 runs (84 to 88 atoms): 19 to 461 s each on 16 vCPUs (AMD EPYC, Intel Xeon).", "r²SCAN+rVV10 single point on a slab in our DFT code, with a search for lower electronic states, 2 runs (84 to 88 atoms): 89 to 259 s each on 16 vCPUs (AMD EPYC, Intel Xeon).", "optB88-vdW single point on a slab in our DFT code, with a search for lower electronic states, 2 runs (84 to 88 atoms): 34 to 42 s each on 16 vCPUs (AMD EPYC).", "RPBE single point on a slab in our DFT code, with a search for lower electronic states, 2 runs (84 to 88 atoms): 21 to 29 s each on 16 vCPUs (AMD EPYC).", "searches for saddles and their ends with a learned potential, and not DFT (88 atoms): 34 s on one shared H100.", "rev-vdW-DF2 force constants of an adsorbate by finite differences in our DFT code (88 atoms): 247 s on 16 vCPUs (AMD EPYC)."]}